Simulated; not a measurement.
{"formula": "CrCu5Ga2", "space_group": "P4/mmm", "property": "altermagnetism and spin splitting", "method": {"name": "r²SCAN", "program": "dft", "known_error": "Its classing of a given order agreed with a second analysis for all 137 antiferromagnets in our tests, so it is as sure as the calculated order and structure."}, "notes": ["In the calculated order, spins are opposed in half of the Cr–Cr pairs at 3.87 Å and in all at 5.47 Å. The real crystal's pattern can be another.", "The remaining notes are on the crystal's structure and ground state.", "r²SCAN puts the magnetic metals Cr, Fe and Co too low in energy beside many of their compounds, so one that has been made can seem unstable, most of all where that element is among its competing phases.", "r²SCAN can give a metal moments that are too large, or that the real one lacks, and can choose the wrong order."], "caution": "The crystal's structure or ground state is in some doubt; see the notes after the results.", "values": {"is_altermagnet": false, "largest_spin_moment_within_a_sphere_μB": 3.33}, "structure": {"cell": {"a": 3.865, "c": 6.772}, "sites": [["Cr", "1a", 0, 0, 0], ["Cu", "1d", 0.5, 0.5, 0.5], ["Cu", "4i", 0, 0.5, 0.2606], ["Ga", "1b", 0, 0, 0.5], ["Ga", "1c", 0.5, 0.5, 0]], "relaxed_in": "r²SCAN", "starting_structure": "a calculated one from the Open Quantum Materials Database"}, "ground_state": {"method": "r²SCAN", "program": "dft", "energy_above_hull_meV_per_atom": 56, "magnetic_order": "antiferromagnetic"}, "notes_on_the_results": {"notes": ["It isn't an altermagnet, since a translation takes one spin's atoms to the other's, which makes the two spins' bands the same at every k-point. None of the orders that were searched is one.", "The remaining notes are on the crystal's structure and ground state.", "The crystal's relaxation moved far from the starting structure.", "In its magnetic order, a distortion shifts atoms by up to 0.01 Å, which is averaged out in the structure that is given."]}}